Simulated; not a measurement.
{"formula": "Bi2O2(SeO3)", "space_group": "Aem2", "property": "formation and cohesive energy", "units": {"formation energy": "eV per atom", "cohesive energy": "eV per atom"}, "notes": ["The measured volume is a single paper's, mostly at room temperature, and other papers' can differ from it by 1 or 2%.", "These energies are for 0 K, without zero-point motion, and without spin–orbit coupling unless their method names it.", "The starting structure is a measured one from the Crystallography Open Database, with 32 atoms in the primitive cell.", "A method without structure_from relaxed the crystal itself. Its time sums all of its runs on this crystal, with any search of magnetic orders. A method with structure_from starts from that ground state, whose runs its time leaves out, and so does one with relaxed_again_from, which then relaxes the crystal by its own method. Runs on elements and free atoms, which many crystals share, are mostly left out too. Machines differ, so like runs' times can differ severalfold. K-points are counted before symmetry."], "calculated": {"the local density approximation": [{"method": "LDA", "program": "dft", "notes": ["Its PAW files were made for PBE, and in tests two programs' LDA formation energies typically differed by 0.01 eV per atom, and by 0.02 in oxides."], "values": {"formation energy": -1.384}, "volume_above_measured_percent": -4.7, "vCPU_hours": 0.65, "longest_run": "LDA single point (32 atoms, 24 k-points, spin-polarised): 51 s on 4 vCPUs (AMD EPYC)"}], "GGAs": [{"method": "BLYP", "program": "dft", "values": {"formation energy": -1.108}, "volume_above_measured_percent": 13.7, "vCPU_hours": 0.53, "longest_run": "BLYP relaxation (32 atoms, 16 k-points, 13 steps): 2.0 min on 4 vCPUs (AMD EPYC)"}, {"method": "PBE", "program": "dft", "values": {"formation energy": -1.121}, "volume_above_measured_percent": 6.9, "vCPU_hours": 0.35, "longest_run": "PBE relaxation (32 atoms, 16 k-points, 11 steps): 1.7 min on 4 vCPUs (AMD EPYC)"}, {"method": "PBEsol", "program": "dft", "values": {"formation energy": -1.182}, "volume_above_measured_percent": -0.1, "vCPU_hours": 0.64, "longest_run": "PBEsol relaxation (32 atoms, 16 k-points, 9 steps): 88 s on 4 vCPUs (AMD EPYC)"}, {"method": "revPBE", "program": "dft", "values": {"formation energy": -0.992}, "volume_above_measured_percent": 15.5, "vCPU_hours": 0.47, "longest_run": "revPBE relaxation (32 atoms, 16 k-points, 14 steps): 2.2 min on 4 vCPUs (AMD EPYC)"}, {"method": "RPBE", "program": "dft", "caution": "Some of these results are doubtful; see the notes after them.", "values": {"formation energy": -0.99}, "volume_above_measured_percent": 18.9, "vCPU_hours": 0.69, "longest_run": "RPBE relaxation (32 atoms, 16 k-points, 14 steps): 2.2 min on 4 vCPUs (AMD EPYC)", "notes_on_the_results": {"notes": ["Its relaxation moved far from the starting structure, so its bonding may differ from the real crystal's."]}}], "GGAs with dispersion forces": [{"method": "PBE+D3", "program": "dft", "values": {"formation energy": -1.18}, "volume_above_measured_percent": 1.4, "vCPU_hours": 0.64, "longest_run": "PBE+D3 relaxation (32 atoms, 16 k-points, 10 steps): 89 s on 4 vCPUs (AMD EPYC)"}, {"method": "revPBE+D3", "program": "dft", "values": {"formation energy": -1.113}, "volume_above_measured_percent": 1.1, "vCPU_hours": 0.51, "longest_run": "revPBE+D3 relaxation (32 atoms, 16 k-points, 10 steps): 87 s on 4 vCPUs (AMD EPYC)"}], "meta-GGAs": [{"method": "r²SCAN", "program": "dft", "values": {"formation energy": -1.202, "cohesive energy": 3.86}, "volume_above_measured_percent": 1.7, "vCPU_hours": 0.74, "longest_run": "r²SCAN single point (32 atoms, 16 k-points, spin-polarised): 52 s on 4 vCPUs (AMD EPYC)"}, {"method": "r²SCAN+D3", "program": "dft", "values": {"formation energy": -1.235}, "volume_above_measured_percent": -0.6, "vCPU_hours": 1.2, "longest_run": "r²SCAN+D3 single point with band energies (32 atoms, 24 k-points, bands at 33 k-points): 86 s on 16 vCPUs (Intel Xeon)"}, {"method": "r²SCAN+D4", "program": "dft", "values": {"formation energy": -1.248}, "volume_above_measured_percent": -0.2, "vCPU_hours": 0.66, "longest_run": "r²SCAN+D4 relaxation (32 atoms, 16 k-points, 10 steps): 2.2 min on 4 vCPUs (Intel Xeon Platinum 8488C)"}, {"method": "r²SCAN+rVV10", "program": "dft", "values": {"formation energy": -1.257, "cohesive energy": 4.01}, "volume_above_measured_percent": -1.1, "vCPU_hours": 0.65, "longest_run": "r²SCAN+rVV10 relaxation (32 atoms, 16 k-points, 12 steps): 2.0 min on 4 vCPUs (Intel Xeon 6975P-C)"}, {"method": "r²SCAN+rVV10, corrected for spin–orbit coupling", "program": "dft", "structure_from": "r²SCAN+rVV10", "spin_orbit_shift_from": {"formation energy": "r²SCAN+rVV10+SOC"}, "values": {"formation energy": -1.14}, "vCPU_hours": 0.1, "longest_run": "r²SCAN+rVV10+SOC single point with band energies (32 atoms, 12 k-points, bands at 11 k-points): 93 s on 4 vCPUs (Intel Xeon 6975P-C)"}, {"method": "r²SCAN, corrected for spin–orbit coupling", "program": "dft", "structure_from": "r²SCAN", "spin_orbit_shift_from": {"formation energy": "r²SCAN+SOC"}, "values": {"formation energy": -1.082}, "vCPU_hours": 0.26, "longest_run": "r²SCAN+SOC single point with band energies (32 atoms, 12 k-points, bands at 11 k-points): 58 s on 16 vCPUs (Intel Xeon)"}], "hybrid functionals": [{"method": "B3LYP", "program": "dft", "values": {"formation energy": -1.108}, "volume_above_measured_percent": 9.2, "vCPU_hours": 1.5, "longest_run": "B3LYP relaxation (32 atoms, 6 k-points, 10 steps): 91 s on 16 vCPUs (AMD EPYC)"}, {"method": "HSE06", "program": "dft", "values": {"formation energy": -1.065}, "volume_above_measured_percent": 3.9, "vCPU_hours": 2.0, "longest_run": "HSE06 single point with band energies (32 atoms, 6 k-points, bands at 2 k-points): 1.9 min on 16 vCPUs (Intel Xeon)"}, {"method": "HSE06+D3", "program": "dft", "values": {"formation energy": -1.117}, "volume_above_measured_percent": -2.3, "vCPU_hours": 1.2, "longest_run": "r²SCAN+rVV10 single point with band energies (32 atoms, 24 k-points, bands at 49 k-points): 2.3 min on 4 vCPUs (Intel Xeon Platinum 8488C)"}, {"method": "HSEsol", "program": "dft", "values": {"formation energy": -1.125}, "volume_above_measured_percent": -1.2, "vCPU_hours": 6.7, "longest_run": "HSEsol relaxation (32 atoms, 6 k-points, 10 steps): 17 min on 16 vCPUs (Intel Xeon)"}, {"method": "PBE0", "program": "dft", "values": {"formation energy": -1.079}, "volume_above_measured_percent": 3.6, "vCPU_hours": 2.6, "longest_run": "PBE0 relaxation (32 atoms, 6 k-points, 10 steps): 4.5 min on 16 vCPUs (AMD EPYC)"}, {"method": "r²SCAN0", "program": "dft", "values": {"formation energy": -1.127}, "volume_above_measured_percent": 0.4, "vCPU_hours": 1.9, "longest_run": "r²SCAN0 relaxation (32 atoms, 6 k-points, 10 steps): 2.9 min on 16 vCPUs (AMD EPYC)"}, {"method": "r²SCANh", "program": "dft", "values": {"formation energy": -1.171}, "volume_above_measured_percent": 1.3, "vCPU_hours": 1.7, "longest_run": "r²SCANh relaxation (32 atoms, 6 k-points, 8 steps): 2.1 min on 16 vCPUs (Intel Xeon)"}, {"method": "HSE06, corrected for spin–orbit coupling", "program": "dft", "structure_from": "HSE06", "spin_orbit_shift_from": {"formation energy": "r²SCAN+SOC"}, "values": {"formation energy": -0.946}, "vCPU_hours": 4.4, "longest_run": "HSE06+SOC single point with band energies (32 atoms, 6 k-points, bands at 2 k-points): 7.8 min on 32 vCPUs (Intel Xeon)"}]}}